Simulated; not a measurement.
{"formula": "CoNi3", "space_group": "I4/mmm", "property": "magnetic ground state among collinear orders", "method": {"name": "r²SCAN", "program": "dft", "known_error": "On metals of V to Ni other than oxides and halides in our tests, it told rightly whether a magnet has a net moment or is an antiferromagnet in 82 of 96, made strong magnets' net moments 14% too large on average, and gave moments to 13 of 22 that have no magnetic order. Its competing phases and elements may have used one too. Put on one zero, their energies agreed within 0.13 meV per atom in nine of ten, but about one magnetic run in fifty ended in another state."}, "notes": ["The moments are spins alone, and a site's is that within a sphere whose radius is about 0.4 of its atom's shortest bond.", "A label such as Ni1 counts that element's sites, in the structure's order.", "Moments that are too large can reverse the polarisation's sign, as they do in iron.", "r²SCAN puts the magnetic metals Cr, Fe and Co too low in energy beside many of their compounds, so one that has been made can seem unstable, most of all where that element is among its competing phases.", "In our tests r²SCAN made most magnetic metals' net moments too large, a few by over half. A weak moment can be several times too large, and even a large one may not be real."], "caution": "Some of these results are doubtful; see the notes after them.", "values": {"magnetic_order": "ferromagnetic", "kind_of_order_is_decided_in_this_method": true, "net_moment_μB_per_formula_unit": 3.97, "magnetisation_T": 1.1, "site_moments_μB": {"Co": 1.97, "Ni1": 0.77, "Ni2": 0.78}, "spin_polarisation_at_fermi_level_percent": -76, "list_of_orders": [{"order": "parallel spins", "energy_meV_per_magnetic_atom": 0}, {"order": "spins opposed in none of the Co–Ni1 pairs at 2.45 Å, half of the Co–Ni2 pairs at 2.47 Å and all of the Co–Ni1 pairs at 3.51 Å (0.3 to 0.7 μB on Ni)", "energy_meV_per_magnetic_atom": 95}, {"order": "spins opposed in none of the Co–Ni1 pairs at 2.45 Å, half of the Co–Ni2 pairs at 2.47 Å and all of the Co–Ni1 pairs at 3.51 Å (0.3 to 0.8 μB on Ni)", "energy_meV_per_magnetic_atom": 95}]}, "measured": ["Measured on Ni3Co (Fm-3m): ordered moment 1.9 μB (for Co, neutron diffraction).", "Measured on CoNi3 (alloy, Fm-3m): ordered moment 1.9 μB (for Co, neutron diffuse scattering).", "Measured on Ni3Co (Fm-3m): saturation moment per atom 0.9 μB (extrapolated to 0 K and infinite field, magnetic induction).", "Measured on Co0.25Ni0.75 (alloy, fcc, Fm-3m): saturation moment per atom 0.876 μB (298 K).", "Measured on Co0.25Ni0.75 (alloy, Fm-3m): saturation moment per atom 0.89 μB."], "structure": {"cell": {"a": 3.467, "c": 7.019}, "sites": [["Co", "2a", 0, 0, 0], ["Ni", "2b", 0, 0, 0.5], ["Ni", "4d", 0, 0.5, 0.25]], "relaxed_in": "r²SCAN", "starting_structure": "a calculated one from the Alexandria database"}, "ground_state": {"method": "r²SCAN", "program": "dft", "energy_above_hull_meV_per_atom": 25}, "notes_on_the_results": {"notes": ["By their coarse meshes of k-points, the list's energies can be several meV off.", "The polarisation is averaged over about 0.1 eV, and is negative since it favours the minority spin.", "Another structure of this formula, one built by analogy with a form of CoPt₃, in space group R-3m, lies 9 meV per atom below the crystal.", "This is the lowest state found from 14 collinear starts. The list's distances and energies, per Co or Ni atom, are from rougher runs with fewer k-points, on the structure relaxed from parallel spins. With the two compared states relaxed and with the full k-points, the best other state lies 93 meV per Co or Ni atom higher. The list leaves out further states, from +97 up."]}}